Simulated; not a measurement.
{"material": "amorphous Si₇₀N₁₃O₉H₈ at 2.172 g/cm³", "family": "covalent amorphous films", "design": {"base": "Si", "second": "N", "second_percent": 13, "third": "H", "third_percent": 8, "fourth": "O", "fourth_percent": 9, "packing": 89}, "nominal_atomic_percent": {"H": 8.0, "N": 13.0, "O": 9.0, "Si": 70.0}, "method": "One cell of this glass, which learned potentials quenched from the melt and DFT then relaxed. One cell's values scatter about the glass's. Springs hindered gas molecules from forming while it was hot, and O from bonding to C or H. The density is an input. So fast a quench leaves far more dangling bonds than a real film has, and the composition may really crystallise or unmix. VASP then calculated the cells in r²SCAN+rVV10 at one k-point, without spin. A cell counts as relaxed if no force is over 0.15 eV/Å. A learned potential proposes how the ions follow a strain or a field, and directions in which it slides are pinned. That can leave one cell's modulus a fifth too high. The moduli are Voigt's averages, an upper bound. Neighbours are counted within 0.4 Å of the sum of their covalent radii but not across four-membered rings, and their means are over the atoms other than hydrogen. The mean bond length averages each kind of bond's median, and leaves out bonds to hydrogen. The formation energy is from the elements' crystals and molecules, whose runs had their own cutoff and k-meshes, with no correction. The electrons' responses are plain r²SCAN's. The spectrum is of independent electrons on a finer mesh, with the empty bands raised by HSE06's shift. The index is at 633 nm, from ε∞ in a finite field, with that spectrum's dispersion. A defect's absorption can pull a cell's index below √ε∞.", "check_against_measurements": {"summary": "Against measurements on deposited films, at their measured densities, this method's mean error, and its root-mean-square error in a change, were: Young's modulus 15% high and 31% (9 cases, and 4 with no value); index 31% high and 76% (10 cases, and 7 with no value); dielectric constant κ 4% low and 23% (13 cases, and 1 with no value). Over amorphous materials of all sorts, they were 1% high and 2% for 50 bond lengths, and 1% high and 13% for 53 coordination numbers. The index did no better than predicting no change. No formation energy or thermal conductivity was compared.", "properties": {"Young's modulus": {"bar": "missed, with an error in a change of 31%, against a bar of 22% and 143% for predicting no change", "least_change_taken_as_resolved": "37%"}, "dielectric constant κ": {"bar": "missed, with an error in a change of 23%, against a bar of 15% and 40% for predicting no change", "least_change_taken_as_resolved": "27%"}, "mean bond length": {"bar": "missed, with an error in a change of 2.7% among films, against a bar of 2% and 22% for predicting no change", "least_change_taken_as_resolved": "4%"}, "mean coordination number": {"bar": "missed, with an error in a change of 13% (15% among films), against a bar of 10% and 69% for predicting no change", "least_change_taken_as_resolved": "17%"}}, "failed": {"refractive index": "an error in a change of 76%, against a bar of 3.5% and 18% for predicting no change"}}, "atoms_in_the_cell": {"H": 8, "N": 14, "O": 10, "Si": 75}, "density_g_per_cm3": 2.172, "youngs_modulus_gpa": 90.1, "mean_coordination": 3.596, "mean_bond_length_angstrom": 2.149, "formation_energy_ev_per_atom": -0.386, "pressure_gpa": -2.904, "bulk_modulus_gpa": 52.649, "shear_modulus_gpa": 37.085, "hse06_gap_between_levels_at_gamma_ev": 0.458, "failures": ["It gave no response to a field. Its ε∞ was very uneven or far too large, as a level in the gap can make it, and is left out."], "structure_from_the_learned_potential": {"cubic_cell_side_angstrom": 12.361, "positions_angstrom": {"H": [[11.323, 3.364, 3.747], [1.06, 9.411, 9.257], [5.58, 12.049, 6.8], [7.515, 12.121, 8.834], [10.782, 9.595, 2.285], [11.239, 11.439, 4.705], [7.314, 0.709, 3.904], [6.845, 9.465, 4.105]], "N": [[0.658, 7.756, 2.626], [0.879, 5.009, 2.412], [9.294, 4.011, 5.434], [9.305, 6.654, 6.169], [11.611, 5.15, 6.639], [0.572, 9.886, 6.874], [11.032, 10.445, 4.76], [0.166, 7.356, 8.081], [11.753, 7.863, 5.441], [9.286, 8.419, 4.072], [10.759, 5.912, 3.781], [10.893, 9.631, 8.939], [8.832, 3.726, 2.909], [1.433, 9.846, 4.316]], "O": [[8.216, 0.373, 11.21], [9.166, 7.494, 0.025], [8.64, 10.043, 0.609], [10.082, 12.21, 1.251], [7.565, 2.485, 0.623], [10.104, 2.423, 0.727], [5.746, 1.076, 11.715], [8.966, 4.795, 0.477], [7.412, 12.314, 1.268], [8.825, 10.923, 3.08]], "Si": [[2.19, 5.801, 5.56], [1.428, 5.35, 0.752], [11.604, 12.187, 10.808], [2.858, 5.7, 9.226], [5.6, 1.381, 6.642], [2.686, 2.562, 11.028], [3.817, 5.475, 0.568], [0.012, 9.069, 8.266], [8.111, 11.491, 10.058], [4.034, 8.728, 6.828], [4.352, 12.195, 3.815], [4.859, 7.689, 0.722], [7.794, 9.43, 7.797], [2.057, 8.571, 3.288], [7.634, 3.865, 4.23], [6.45, 6.245, 8.249], [3.774, 11.57, 1.702], [10.18, 4.271, 3.886], [0.663, 3.517, 11.792], [0.385, 8.296, 11.197], [4.461, 7.404, 8.774], [6.018, 4.197, 9.454], [10.745, 0.564, 8.598], [9.873, 5.158, 6.796], [12.079, 6.252, 2.695], [7.73, 5.621, 10.156], [2.593, 0.786, 0.332], [7.228, 0.996, 0.02], [4.139, 4.156, 2.569], [3.806, 7.313, 4.798], [2.631, 11.529, 9.053], [2.372, 9.404, 11.669], [5.711, 5.503, 3.696], [10.006, 9.871, 3.508], [0.009, 9.494, 5.297], [3.281, 9.297, 1.433], [2.465, 4.303, 7.305], [1.577, 11.574, 11.128], [1.985, 4.438, 3.614], [10.995, 9.815, 10.7], [0.161, 6.651, 6.487], [2.375, 11.284, 4.895], [8.156, 6.194, 0.155], [7.535, 8.15, 4.095], [8.724, 11.376, 1.519], [0.199, 7.332, 0.866], [6.719, 6.92, 2.08], [5.334, 0.787, 10.104], [3.215, 1.401, 9.083], [7.302, 1.67, 5.036], [3.58, 1.79, 2.692], [7.238, 9.311, 10.19], [8.997, 9.004, 11.736], [10.255, 7.244, 4.844], [4.821, 10.901, 9.588], [9.536, 4.49, 9.082], [4.835, 8.747, 10.739], [0.634, 1.769, 1.247], [9.698, 10.8, 8.432], [11.746, 1.688, 6.742], [2.276, 10.361, 7.035], [3.279, 2.113, 6.831], [1.435, 2.197, 3.501], [1.39, 1.04, 5.531], [6.642, 2.073, 8.656], [4.065, 4.445, 10.807], [9.391, 2.262, 6.102], [11.824, 4.42, 9.815], [5.66, 10.372, 7.437], [0.609, 6.507, 9.576], [8.849, 3.338, 1.193], [10.949, 1.01, 0.495], [0.105, 3.857, 7.556], [9.008, 2.248, 8.447], [7.717, 7.382, 6.464]]}}, "structure_relaxed_by_dft": {"cubic_cell_side_angstrom": 12.361, "positions_angstrom": {"H": [[11.385, 3.342, 3.739], [1.046, 9.406, 9.266], [5.51, 12.26, 6.785], [7.434, 12.09, 8.867], [10.788, 9.605, 2.255], [11.23, 11.438, 4.686], [7.348, 0.693, 3.929], [6.803, 9.431, 4.101]], "N": [[0.662, 7.771, 2.618], [0.911, 5.024, 2.415], [9.333, 4.011, 5.427], [9.317, 6.642, 6.152], [11.628, 5.15, 6.643], [0.538, 9.908, 6.877], [11.019, 10.442, 4.744], [0.207, 7.358, 8.059], [11.764, 7.864, 5.43], [9.292, 8.4, 4.049], [10.792, 5.904, 3.775], [10.864, 9.596, 8.943], [8.883, 3.72, 2.896], [1.422, 9.872, 4.315]], "O": [[8.191, 0.346, 11.216], [9.233, 7.453, 0.045], [8.641, 9.996, 0.63], [10.013, 12.231, 1.257], [7.579, 2.438, 0.65], [10.127, 2.419, 0.689], [5.721, 1.063, 11.716], [8.973, 4.758, 0.445], [7.348, 12.251, 1.253], [8.803, 10.901, 3.084]], "Si": [[2.203, 5.816, 5.543], [1.441, 5.352, 0.735], [11.582, 12.16, 10.818], [2.879, 5.718, 9.238], [5.603, 1.475, 6.605], [2.67, 2.585, 10.995], [3.834, 5.45, 0.601], [12.361, 9.068, 8.267], [8.075, 11.467, 10.07], [3.941, 8.729, 6.848], [4.387, 12.152, 3.831], [4.879, 7.643, 0.698], [7.751, 9.41, 7.818], [2.054, 8.611, 3.276], [7.682, 3.867, 4.215], [6.448, 6.258, 8.233], [3.428, 11.561, 1.845], [10.239, 4.255, 3.875], [0.664, 3.526, 11.78], [0.44, 8.319, 11.189], [4.465, 7.427, 8.761], [6.0, 4.215, 9.414], [10.728, 0.55, 8.616], [9.889, 5.155, 6.794], [12.116, 6.262, 2.694], [7.706, 5.625, 10.154], [2.565, 0.793, 0.297], [7.198, 0.967, 0.028], [4.179, 4.161, 2.624], [3.773, 7.392, 4.801], [2.583, 11.576, 9.041], [2.401, 9.467, 11.657], [5.786, 5.497, 3.701], [10.006, 9.858, 3.488], [0.001, 9.507, 5.297], [3.337, 9.268, 1.409], [2.471, 4.341, 7.309], [1.537, 11.611, 11.124], [2.007, 4.426, 3.625], [11.011, 9.785, 10.71], [0.185, 6.651, 6.469], [2.388, 11.288, 4.924], [8.187, 6.177, 0.162], [7.54, 8.137, 4.056], [8.68, 11.346, 1.522], [0.207, 7.347, 0.855], [6.737, 6.908, 2.052], [5.31, 0.8, 10.098], [3.213, 1.433, 9.064], [7.349, 1.693, 5.025], [3.673, 1.784, 2.692], [7.259, 9.243, 10.251], [9.046, 8.969, 11.757], [10.273, 7.237, 4.827], [4.746, 10.93, 9.578], [9.526, 4.48, 9.082], [4.889, 8.769, 10.734], [0.631, 1.751, 1.241], [9.67, 10.779, 8.447], [11.768, 1.679, 6.748], [2.237, 10.386, 7.057], [3.283, 2.164, 6.811], [1.483, 2.183, 3.454], [1.401, 1.05, 5.499], [6.641, 2.077, 8.67], [4.067, 4.442, 10.814], [9.44, 2.252, 6.111], [11.82, 4.447, 9.82], [5.587, 10.301, 7.507], [0.635, 6.523, 9.572], [8.867, 3.312, 1.188], [10.939, 0.981, 0.492], [0.119, 3.857, 7.571], [9.006, 2.237, 8.458], [7.739, 7.386, 6.448]]}}, "run_times": ["melt and quenches on learned NEPs in LAMMPS, and an anneal on PET-MAD-S 1.6, 6 runs (103 to 107 atoms): 2,112 to 5,500 s each on 4 vCPUs (AMD EPYC, Intel Xeon).", "r²SCAN+rVV10 relaxation in VASP, 6 runs (103 to 107 atoms): 524 to 2,309 s each on 16 vCPUs (AMD EPYC, Intel Xeon).", "r²SCAN response to a field in VASP, 4 runs (104 to 107 atoms): 1,815 to 5,041 s each on 16 vCPUs (AMD EPYC).", "r²SCAN response to a field in VASP (again, by damped steps, as the Born charges had missed their sum rule), 3 runs (104 to 107 atoms): 2,098 to 12,105 s each on 16 vCPUs (AMD EPYC, Intel Xeon).", "r²SCAN+rVV10 force constants in VASP, 4 runs (104 to 107 atoms): 720 to 1,164 s each on 16 vCPUs (AMD EPYC).", "r²SCAN+rVV10 elastic constants in VASP, 6 runs (103 to 107 atoms): 693 to 1,852 s each on 16 vCPUs (AMD EPYC, Intel Xeon).", "HSE06 levels in VASP, 4 runs (104 to 107 atoms): 110 to 183 s each on 16 vCPUs (AMD EPYC, Intel Xeon).", "r²SCAN optical spectrum in VASP, 4 runs (104 to 107 atoms): 389 to 1,404 s each on 16 vCPUs (AMD EPYC, Intel Xeon)."]}